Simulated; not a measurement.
{"step": "AlH(N(CH3)3)* → AlH* + N(CH3)3*", "face": "IrAl(110)", "about": "Part of a network of reactions for the thermal atomic layer deposition of IrAl on itself. The slab was cut from the crystal at rev-vdW-DF2's lattice (a = 3.006 Å), and is 6.5 Å thick, with its lowest 50% of atoms held and Al and Ir outermost. In rev-vdW-DF2 it had the lowest surface energy, by only 1 to 3%, of 8 endings of 5 low-index faces that aren't polar, each in its smallest cell, at chemical potentials midway between those of the film's equilibria with its two neighbouring solids. In rev-vdW-DF2's tests of this slab with Cl, CO and an adatom, a finer k-mesh than the energies' moved an energy of adsorption by up to 0.04 eV (2.2%), a wider cell (where the site was the same) by 0.02 eV (1.0%), and more held layers by 0.08 eV (4.1%), where the percentages are of those energies' mean size.", "method": "Plane-wave PAW DFT in our DFT code. rev-vdW-DF2 made the structures and vibrations, from starts that learned potentials proposed, and r²SCAN+rVV10, optB88-vdW and RPBE are single points on those structures. optB88-vdW is close kin to rev-vdW-DF2, so their agreement shows little, and RPBE has no dispersion, so it binds large fragments too weakly. A star marks what is adsorbed. Each fragment is alone in its cell on a clean face, where a film that grows is crowded and rough. Energies are electronic, with no zero-point energy unless they say so. The slab is Al32Ir32, with its lowest 32 atoms held, in a cell of 1.02 nm² by 25 Å, with a dipole correction. Its k-mesh is 2×2 shifted for structures and 3×3 for energies, which are extrapolated from a Gaussian smearing of 0.2 eV. Each energy had a search for lower electronic states. rev-vdW-DF2's also tested for a magnet, and the other methods have spin only where it found one. Wavenumbers are with the slab held still, so by the reduced mass the stretch of a bond to one of its atoms is too low, by up to about half where that atom is much the lighter. Reactants and products are each at their lowest found, and apart, from runs that aren't among those timed here. Atoms count as bonded within 1.22 times the sum of their covalent radii plus 0.1 Å, and hollows of different stacking aren't told apart.", "search": "The learned potential PET-MAD began 18 scans and 40 guesses with the bonds half made, and refined the lowest, which it also tried at 24 other places. Another learned potential climbed from 32 copies of the lowest tops. DFT tried 5 of the lowest paths, and a lower one may exist. Moves between sites and conformers are taken to be faster than the step. One calculator jumped between all these structures, which is the likely cause of any warning on its trajectory's energy.", "known_errors": ["Against 15 barriers of small molecules on Ru, Rh, Ir and NiAl, derived from measurements (three are those of functionals that match molecular beams, one of them RPBE), the mean absolute error was 0.41 eV (46% of the mean size) in rev-vdW-DF2, 0.50 (55%) in r²SCAN+rVV10, 0.35 (39%) in optB88-vdW and 0.16 (18%) in RPBE. On average rev-vdW-DF2 put the 7 from the gas 0.56 eV (77%) too low, the 5 splittings on the surface 0.29 eV (31%) too low and the 3 recombinations 0.28 eV (22%) too high. In rev-vdW-DF2, 29 differences between them of over 0.2 eV (0.87 on average) were 58% off, and 86% had the right sign. So rev-vdW-DF2 missed our pass mark (0.2 eV and 25%, with differences under 50% off and 85% right in sign). RPBE met it. Trends between faces are barely tested. No measured case had a halogen, a precursor or a large ligand, or was on Mo or a silicide.", "In all 26 whole reactions that were checked against tabulated enthalpies (of metal halides, carbonyls and RuO₄), all four methods put the way from the gaseous precursor to the film too far uphill, by a mean 1.6 to 1.9 eV a molecule (47% to 57% of the mean size). Their spread doesn't show this error, and how it's shared among the steps is unknown.", "A random 162 steps were searched again on PET-MAD alone, about three times as hard and from another seed. In rev-vdW-DF2 its top was over 0.1 eV lower (about 14% of a typical barrier) in 24, and that much higher in 11. Only 10 of the lower ones were converged saddles that lead to the products, and those were at most 0.5 eV lower.", "As a test of the program alone, VASP made r²SCAN+rVV10 single points on the same structures for 1099 steps of smaller fragments without spin. Its barriers differed from our DFT code's by a mean 0.004 eV (0.6% of their mean size), and by at most 0.03."], "outcome": "The top is a saddle that was converged on DFT's forces, with a negative curvature along its mode. DFT relaxations from its two sides gave the structures before and after it. Those could stop at 0.05 eV/Å, so either may be a shelf and no true minimum.", "top_above_the_reactants_eV": {"rev-vdW-DF2": 0.84, "r²SCAN+rVV10": 1.1, "optB88-vdW": 0.71, "RPBE": 0.94, "range": "0.39 eV, 43% of their mean size (0.39 eV without RPBE)"}, "reaction_energy_eV": {"rev-vdW-DF2": 0.25, "r²SCAN+rVV10": 0.47, "optB88-vdW": 0.11, "RPBE": 0.42, "range": "0.36 eV, 115% of their mean size (0.36 eV without RPBE)", "signs": "agree"}, "rates": {"about": "By transition-state theory, at kT/h over the highest in free energy of the top and the two sides, with no tunnelling, diffusion or count of equivalent paths. Where two fragments meet, a constant is per site, and is to be multiplied by both coverages. The adsorbate's atoms vibrate harmonically on a rigid slab, with imaginary modes and those under 50 cm⁻¹ raised to that, which understates the entropy of what is loosely bound.", "°C": [200, 300, 400], "forward": {"rev-vdW-DF2_zero_point_change_to_the_top_eV": -0.03, "rev-vdW-DF2_prefactor_over_the_top_at_300_°C_per_s": "1.7e+12", "log10_rate_constant_per_s": {"rev-vdW-DF2": [3.6, 5.1, 6.2], "r²SCAN+rVV10": [0.8, 2.8, 4.2], "optB88-vdW": [5.0, 6.3, 7.2], "RPBE": [2.5, 4.2, 5.4], "range": [4.2, 3.5, 3.0], "range_without_RPBE": [4.2, 3.5, 3.0]}}, "backward": {"rev-vdW-DF2_zero_point_change_to_the_top_eV": -0.01, "rev-vdW-DF2_prefactor_over_the_top_at_300_°C_per_s": "3.2e+12", "log10_rate_constant_per_s": {"rev-vdW-DF2": [6.4, 7.4, 8.2], "r²SCAN+rVV10": [5.9, 7.1, 7.9], "optB88-vdW": [6.3, 7.4, 8.1], "RPBE": [7.1, 8.0, 8.7], "range": [1.2, 0.9, 0.8], "range_without_RPBE": [0.5, 0.3, 0.3]}}}, "in_rev-vdW-DF2": {"apart": {"AlH(N(CH3)3)*": "Al to 2 Al and 2 Ir; H to 1 Ir", "AlH*": "Al to 2 Al and 2 Ir", "N(CH3)3*": "N to 1 Al"}, "along_the_path": {"before": {"eV_against_the_top_on_the_structures_mesh": -0.69, "parting_Al1–N6_Å": 2.09, "bonded": "Al to 2 Al and 2 Ir"}, "top": {"eV_against_the_top_on_the_structures_mesh": 0.0, "parting_Al1–N6_Å": 3.23, "bonded": "Al to 2 Al and 2 Ir"}, "after": {"eV_against_the_top_on_the_structures_mesh": -0.02, "parting_Al1–N6_Å": 3.31, "bonded": "Al to 2 Al and 2 Ir; N to 1 Al"}}, "at_the_top": {"bonds_to_the_slab_Å": {"Al1–Ir(s)": [2.45, 2.45], "Al1–Al(s)": [2.77, 2.92]}, "own_bonds_Å": {"C2–N6": 1.47, "N6–C7": 1.47, "N6–C11": 1.47, "Al1–H15": 1.59}, "bader_charge_e": 1.16, "bader_charges_e": {"Al1": 1.9, "C2": 0.3, "N6": -1.01, "C7": 0.29, "C11": 0.3}, "work_function_eV": {"clean": 5.22, "with_it": 4.35}, "d_band_centre_of_the_bonded_atoms_when_clean_eV": -1.69, "largest_move_of_a_slab_atom_Å": 0.28, "wavenumbers_cm-1": "49 56 76 83 143 160 188 195 254 274 337 345 398 434 440 491 534 807 996 1002 1032 1075 1081 1179 1231 1240 1381 1389 1412 1417 1422 1425 1445 1453 1461 1839 2858 2875 2881 2950 2980 2981 2986 3026 3028", "structure_Å": "Al1 0.00 0.00 1.78; C2 2.78 -0.49 3.65; H3 3.56 0.04 3.09; H4 3.15 -0.69 4.68; H5 1.90 0.16 3.73; N6 2.45 -1.75 2.96; C7 3.65 -2.60 2.99; H8 3.94 -2.82 4.04; H9 3.44 -3.55 2.47; H10 4.48 -2.10 2.47; C11 1.37 -2.47 3.65; H12 1.12 -3.37 3.08; H13 1.67 -2.76 4.67; H14 0.47 -1.84 3.72; H15 -0.32 0.23 3.33; Al(s) -1.61 1.14 -0.16; Al(s) 2.03 -1.44 0.26; Ir(s) -0.65 -1.36 -0.15; Ir(s) 1.07 1.06 -0.15"}}, "doubts": ["Some of these results are doubtful; see the notes after them."], "notes_on_the_results": {"doubts": ["On a rigid slab the saddle has no imaginary mode, so its lowest one is left out of the rates."]}, "run_times": ["a search for a fragment's poses with the learned potential PET-MAD (79 atoms): 443 s on 16 vCPUs (AMD EPYC).", "a search for a step's saddles with the learned potential PET-MAD (79 atoms): 981 s on 16 vCPUs (AMD EPYC).", "rev-vdW-DF2 search for a saddle and its ends in our DFT code, with the learned potential PET-MAD choosing the steps, 2 runs (79 atoms): 330 to 1,754 s each on 16 vCPUs (AMD EPYC, Intel Xeon).", "rev-vdW-DF2 relaxation of a slab in our DFT code (64 atoms): 18 s on 16 vCPUs (AMD EPYC).", "rev-vdW-DF2 single point on a slab in our DFT code, with a search for lower electronic states, 3 runs (64 to 79 atoms): 13 to 354 s each on 16 vCPUs (AMD EPYC, Intel Xeon).", "r²SCAN+rVV10 single point on a slab in our DFT code, with a search for lower electronic states, 2 runs (64 to 79 atoms): 79 to 231 s each on 16 vCPUs (AMD EPYC).", "optB88-vdW single point on a slab in our DFT code, with a search for lower electronic states, 2 runs (64 to 79 atoms): 30 to 35 s each on 16 vCPUs (AMD EPYC).", "RPBE single point on a slab in our DFT code, with a search for lower electronic states, 2 runs (64 to 79 atoms): 19 to 38 s each on 16 vCPUs (AMD EPYC).", "searches for saddles and their ends with a learned potential, and not DFT (79 atoms): 8 s on one shared H100.", "rev-vdW-DF2 force constants of an adsorbate by finite differences in our DFT code, 3 runs (79 atoms): 425 to 718 s each on 16 vCPUs (Intel Xeon)."]}